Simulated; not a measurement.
{"material": "amorphous La₀.₉Sn₀.₁O₁.₅₅ on GaN", "family": "amorphous insulators on GaN and silicon carbide", "design": {"channel": "GaN", "host": "La", "guest": "Sn", "share": 0.1, "nitrogen": 0}, "what": "one cell of amorphous La₀.₉Sn₀.₁O₁.₅₅", "formula": "La32Sn4O56", "method": "Quenched from the melt with the learned potential PET-MAD, which also gave the vibrations, and relaxed with its cell in r²SCAN (our DFT code). The gap with vibrations is from one snapshot, so its difference from the gap at rest is noisy. A gap is at Γ. It passes over one filled level for every 20 anions, and up to as many empty ones that are spread over fewer than ten atoms. The optical permittivity is from r²SCAN in VASP.", "check_against_measurements": {"summary": "Barriers for holes were compared with 18 photoemission values from three groups, mostly of simple oxides on GaN. A change of insulator within one group's values was 0.63 eV off, against 1.03 eV for predicting no change, but among the metal oxides alone it was hardly better than predicting no change. Barriers for electrons failed the same check (1.6 eV off, no better than no change), and oxynitrides, the interface's own dipole and the other properties are unchecked.", "properties": {"barrier for holes": {"bar": "missed, with an error in a change of 0.63 eV, where 0.5 was allowed and predicting no change gives 1.03", "least_change_taken_as_resolved": "0.65 eV"}}, "failed": {"barrier for electrons": "an error in a change of 1.63 eV, against a bar of 0.50 and 1.60 for predicting no change"}}, "known_limit": "Against 12 measured cases on GaN and SiC, ten of this method's conduction edges were within about 0.8 eV, as often high as low. MgO's was about 3 eV too low, and that of an oxide of Al and Ti 1.5 eV too high. So a change in the barrier for electrons between insulators was no better than predicting none.", "caveats": ["By our own rule, a cell is partly crystallised if its cations' strongest Bragg peak is over half a perfect crystal's. Glassy ones have 0.15 to 0.4 of it, and some lie between.", "The hybrid's gaps of these glasses can miss those of real films by about 2 eV either way. Silica's is 9.9 eV against a measured 8.9 (Afanas'ev and Stesmans, 2000), and MgO's barriers on GaN are 2.3 eV for holes and 0.1 for electrons, against a measured 1.2 and 2.8 (Supardan and colleagues, 2019)."], "quench_ps": 13.8, "partly_crystallised": false, "density_g_cm3": 6.174, "optical_permittivity_zz": 4.187, "gap_ev": {"r2scan": 3.378, "hse06": 4.376, "dielectric_dependent_pbe0": 5.019, "dielectric_dependent_pbe0_with_vibrations": 4.846}, "cations": {"La": {"anions_around": 6.594, "median_bond_angstrom": 2.476}, "Sn": {"anions_around": 5.5, "median_bond_angstrom": 2.067}}, "largest_force_left_ev_angstrom": 0.042, "structure_from_learned_potential": {"lattice_angstrom": [[11.601, 0.0, 0.0], [0.0, 11.601, 0.0], [0.0, 0.0, 11.601]], "sites_fractional": [["O", 0.6055, 0.4835, 0.1426], ["La", 0.6085, 0.0769, 0.7897], ["O", 0.388, 0.4235, 0.9], ["O", 0.0297, 0.7417, 0.0998], ["O", 0.9628, 0.1442, 0.0028], ["O", 0.8648, 0.2906, 0.3018], ["O", 0.0969, 0.9339, 0.2921], ["La", 0.0288, 0.4023, 0.7334], ["La", 0.7696, 0.0618, 0.0346], ["La", 0.6447, 0.3631, 0.2918], ["O", 0.2627, 0.7272, 0.6864], ["O", 0.3048, 0.9732, 0.519], ["Sn", 0.0249, 0.5881, 0.9975], ["La", 0.8846, 0.8428, 0.2185], ["O", 0.6665, 0.1249, 0.5733], ["O", 0.5997, 0.7045, 0.2211], ["O", 0.3548, 0.2296, 0.5411], ["La", 0.057, 0.7518, 0.7506], ["O", 0.3685, 0.4811, 0.6547], ["La", 0.3712, 0.2948, 0.7367], ["Sn", 0.3104, 0.0196, 0.9083], ["O", 0.1577, 0.2436, 0.7325], ["O", 0.682, 0.708, 0.4838], ["O", 0.9376, 0.7235, 0.3722], ["O", 0.7032, 0.4399, 0.4636], ["La", 0.1035, 0.0703, 0.1371], ["O", 0.3925, 0.331, 0.1614], ["O", 0.9034, 0.0192, 0.4954], ["La", 0.5233, 0.8472, 0.0648], ["O", 0.3737, 0.859, 0.8819], ["La", 0.4201, 0.5814, 0.2287], ["La", 0.1028, 0.6295, 0.273], ["La", 0.1815, 0.12, 0.5704], ["O", 0.0379, 0.4193, 0.9391], ["O", 0.1135, 0.253, 0.4366], ["O", 0.1164, 0.2636, 0.1621], ["La", 0.5463, 0.5545, 0.5378], ["O", 0.4448, 0.6969, 0.4109], ["La", 0.8556, 0.5945, 0.5163], ["O", 0.8879, 0.2715, 0.7619], ["O", 0.3207, 0.1805, 0.9679], ["La", 0.4859, 0.0957, 0.4602], ["O", 0.7245, 0.2656, 0.0633], ["O", 0.8772, 0.7678, 0.6376], ["La", 0.3765, 0.6152, 0.8321], ["O", 0.2743, 0.7307, 0.2157], ["La", 0.4153, 0.8597, 0.6641], ["O", 0.2448, 0.5098, 0.3489], ["O", 0.7323, 0.9076, 0.3506], ["O", 0.4157, 0.6766, 0.0315], ["O", 0.7379, 0.8424, 0.0674], ["La", 0.2377, 0.3634, 0.031], ["La", 0.7324, 0.6269, 0.0868], ["O", 0.518, 0.6756, 0.7089], ["O", 0.9227, 0.383, 0.5533], ["O", 0.323, 0.9687, 0.0888], ["O", 0.8014, 0.0353, 0.8416], ["La", 0.7989, 0.1086, 0.3631], ["Sn", 0.9951, 0.3724, 0.3931], ["O", 0.0548, 0.586, 0.6279], ["O", 0.4776, 0.4369, 0.3754], ["La", 0.2987, 0.3175, 0.3514], ["O", 0.9058, 0.5293, 0.1198], ["La", 0.5809, 0.3859, 0.965], ["O", 0.5409, 0.9078, 0.5018], ["La", 0.7162, 0.6907, 0.78], ["Sn", 0.586, 0.8029, 0.3645], ["O", 0.1792, 0.7461, 0.434], ["La", 0.0369, 0.8717, 0.4844], ["O", 0.4944, 0.9158, 0.2561], ["La", 0.9885, 0.0954, 0.8114], ["La", 0.4473, 0.1318, 0.1477], ["O", 0.1418, 0.9804, 0.9314], ["O", 0.3927, 0.0661, 0.7562], ["La", 0.7412, 0.9075, 0.5704], ["O", 0.5658, 0.0415, 0.9932], ["O", 0.8933, 0.037, 0.1977], ["O", 0.6225, 0.8892, 0.7321], ["O", 0.9105, 0.6543, 0.8816], ["O", 0.3361, 0.115, 0.3078], ["La", 0.2406, 0.594, 0.5403], ["O", 0.7359, 0.5311, 0.6725], ["O", 0.646, 0.5683, 0.9219], ["O", 0.078, 0.9578, 0.6716], ["La", 0.9234, 0.3234, 0.0942], ["La", 0.2291, 0.7806, 0.0346], ["La", 0.7422, 0.3214, 0.6369], ["O", 0.598, 0.1667, 0.3046], ["O", 0.1587, 0.6481, 0.8903], ["O", 0.5778, 0.2847, 0.7781], ["O", 0.166, 0.5415, 0.1004], ["La", 0.3009, 0.8886, 0.3326]]}, "structure_after_r2scan": {"lattice_angstrom": [[10.924, 0.048, -0.167], [0.048, 12.05, -0.137], [-0.167, -0.137, 11.887]], "sites_fractional": [["O", 0.6254, 0.4954, 0.1208], ["La", 0.6089, 0.0807, 0.7786], ["O", 0.4058, 0.42, 0.9078], ["O", 0.0254, 0.7121, 0.1062], ["O", 0.985, 0.1502, 0.0086], ["O", 0.8572, 0.31, 0.3072], ["O", 0.1271, 0.9076, 0.2316], ["La", 0.9754, 0.4196, 0.7675], ["La", 0.7871, 0.0625, 0.0288], ["La", 0.6409, 0.3542, 0.2533], ["O", 0.2202, 0.7348, 0.6789], ["O", 0.2655, 0.9649, 0.5144], ["Sn", 0.0552, 0.5649, 0.0132], ["La", 0.9069, 0.8518, 0.2219], ["O", 0.673, 0.116, 0.5742], ["O", 0.7139, 0.7317, 0.2199], ["O", 0.3469, 0.2268, 0.538], ["La", 0.0443, 0.7437, 0.7794], ["O", 0.3405, 0.4772, 0.6747], ["La", 0.3454, 0.2982, 0.736], ["Sn", 0.3391, 0.0102, 0.9196], ["O", 0.1246, 0.2408, 0.7308], ["O", 0.688, 0.7293, 0.4853], ["O", 0.9629, 0.7389, 0.3859], ["O", 0.6011, 0.4137, 0.4392], ["La", 0.1384, 0.0743, 0.1439], ["O", 0.4245, 0.3287, 0.1894], ["O", 0.9687, 0.0297, 0.4939], ["La", 0.5521, 0.844, 0.0457], ["O", 0.3852, 0.8512, 0.8732], ["La", 0.4225, 0.5776, 0.1892], ["La", 0.1209, 0.6301, 0.2857], ["La", 0.1559, 0.1228, 0.5658], ["O", 0.0669, 0.4028, 0.9527], ["O", 0.1016, 0.2469, 0.4252], ["O", 0.141, 0.2731, 0.1844], ["La", 0.5196, 0.5837, 0.5008], ["O", 0.4908, 0.6937, 0.3405], ["La", 0.8642, 0.6181, 0.511], ["O", 0.7849, 0.372, 0.8021], ["O", 0.3165, 0.1619, 0.9964], ["La", 0.4896, 0.0965, 0.4596], ["O", 0.7191, 0.2604, 0.0719], ["O", 0.8775, 0.7678, 0.6459], ["La", 0.3859, 0.6092, 0.8435], ["O", 0.2826, 0.7246, 0.2139], ["La", 0.392, 0.8622, 0.6638], ["O", 0.0334, 0.5043, 0.4182], ["O", 0.7617, 0.9264, 0.3695], ["O", 0.4237, 0.6871, 0.0344], ["O", 0.7719, 0.8658, 0.0427], ["La", 0.266, 0.347, 0.0378], ["La", 0.7677, 0.629, 0.0628], ["O", 0.4865, 0.6828, 0.678], ["O", 0.8915, 0.3492, 0.5719], ["O", 0.3536, 0.9551, 0.0868], ["O", 0.8126, 0.0603, 0.8362], ["La", 0.8274, 0.1102, 0.371], ["Sn", 0.9721, 0.3556, 0.4287], ["O", 0.0245, 0.5744, 0.657], ["O", 0.3138, 0.5034, 0.3825], ["La", 0.2903, 0.3127, 0.3461], ["O", 0.9229, 0.5068, 0.1203], ["La", 0.6243, 0.3903, 0.9312], ["O", 0.5198, 0.9052, 0.4716], ["La", 0.6882, 0.692, 0.7485], ["Sn", 0.6226, 0.8126, 0.3454], ["O", 0.2209, 0.7336, 0.4403], ["La", 0.0771, 0.8565, 0.5207], ["O", 0.5317, 0.9134, 0.2325], ["La", 0.0248, 0.0851, 0.8261], ["La", 0.4753, 0.1145, 0.1561], ["O", 0.1558, 0.9731, 0.9459], ["O", 0.3766, 0.0638, 0.7628], ["La", 0.7551, 0.9171, 0.5729], ["O", 0.5589, 0.0345, 0.974], ["O", 0.9084, 0.0516, 0.2041], ["O", 0.6167, 0.892, 0.7127], ["O", 0.9202, 0.6063, 0.8929], ["O", 0.3369, 0.1069, 0.2973], ["La", 0.2111, 0.5748, 0.5605], ["O", 0.7022, 0.5425, 0.6239], ["O", 0.6226, 0.598, 0.8979], ["O", 0.0686, 0.9395, 0.7048], ["La", 0.9411, 0.3148, 0.1087], ["La", 0.2236, 0.795, 0.0467], ["La", 0.6844, 0.3403, 0.619], ["O", 0.614, 0.1643, 0.3128], ["O", 0.1775, 0.6421, 0.9107], ["O", 0.5552, 0.2735, 0.762], ["O", 0.2037, 0.5227, 0.122], ["La", 0.3275, 0.8728, 0.331]]}, "run_times": ["r²SCAN and HSE06 on the channel's crystal in our DFT code (4 atoms): 11 s on 16 vCPUs (Intel Xeon).", "melt, quench and vibrations of the glass with PET-MAD, 6 runs (92 atoms): 1,355 to 1,589 s each on 4 vCPUs (AMD EPYC).", "r²SCAN relaxation of the glass in our DFT code, 6 runs (92 atoms): 239 to 1,456 s each on 16 vCPUs (Intel Xeon).", "levels of the glass in our DFT code, once with HSE06 and twice with dielectric-dependent PBE0, 6 runs (92 atoms): 382 to 1,175 s each on 16 vCPUs (Intel Xeon).", "melt and quench of the insulator on the channel with PET-MAD, 10 runs (274 atoms): 1,127 to 1,970 s each on 16 vCPUs (AMD EPYC).", "r²SCAN relaxation of the stack in our DFT code, 10 runs (364 atoms): 390 to 1,751 s each on 16 vCPUs (Intel Xeon)."]}